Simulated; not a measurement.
{"formula": "SmAlO3", "space_group": "Pnma", "property": "the elastic constants, and the bulk, shear and Young's moduli, in a hybrid", "method": {"name": "small strains in a hybrid, starting from the crystal as relaxed in r²SCANh", "program": "dft", "run_in": "r²SCANh", "as_run": ["The DFT code strained the relaxed crystal in r²SCANh. Its stresses are corrected for a coarse k-mesh by runs of r²SCAN."], "in_general": "The crystal is strained slightly along each independent direction, in the hybrid that relaxed it and its own magnetic order. Each cell's atoms are relaxed on a coarse k-mesh, and r²SCAN's change of stress on a fine one corrects for that, except in a magnetic or correlated insulator, or where a strain nearly closes r²SCAN's gap. The moduli are Hill's means at 0 K. The DFT code relaxes the crystal and each strained cell's atoms, and gives the stresses. Our own scripts combine them and fit the constants.", "caveats": ["Our PAW files hold the 4f electrons of Sm in the core, as those of a trivalent ion, so its 4f moments and levels are left out unless a method treats that shell by name."]}, "notes": ["The DFT code strained the relaxed crystal in r²SCANh. Its stresses are corrected for a coarse k-mesh by runs of r²SCAN."], "structure": {"cell": {"a": 5.279, "b": 7.45, "c": 5.273}, "sites": [["Sm", "4c", 0.029, 0.25, 0.493], ["Al", "4a", 0, 0, 0], ["O", "4c", 0.4898, 0.25, 0.5673], ["O", "8d", 0.223, 0.536, 0.7237]], "relaxed_in": "r²SCANh", "starting_structure": "a measured one from the Crystallography Open Database"}, "values": {"bulk_modulus_in_GPa": 204, "shear_modulus_in_GPa": 128, "Young's_modulus_in_GPa": 317}, "notes_on_the_results": {"notes": ["Elastic constants in GPa (atoms relaxed under strains of about 1%, x along a and y in the plane of a and b): C₁₁ = 322, C₁₂ = 110, C₁₃ = 117, C₂₂ = 347, C₂₃ = 158, C₃₃ = 417, C₄₄ = 155, C₅₅ = 106, C₆₆ = 155.", "A polycrystal, by Hill's mean: bulk modulus 204 GPa, shear modulus 128 GPa, Young's modulus 317 GPa, Poisson's ratio 0.24.", "Held at the hybrid's lattice and not its own, and with its atoms relaxed, r²SCAN gives a bulk modulus of 205 GPa and a shear modulus of 127 GPa."]}, "run_times": {"this_calculation": ["r²SCAN relaxation in a fixed cell for the elastic constants, 7 runs (20 atoms, 96 k-points): from 10 s (4 steps) to 46 s (6 steps) on 16 vCPUs, summing to 2.4 min.", "r²SCANh relaxation in a fixed cell for the elastic constants, 6 runs (20 atoms, 3×3×3 k-mesh): from 64 s (1 step) to 3.1 min (4 steps) on 16 vCPUs, summing to 13 min.", "r²SCAN single point for the elastic constants, 12 runs (20 atoms): from 4 s (3×3×3 k-mesh) to 16 s (96 k-points) on 4 vCPUs (AMD EPYC), summing to 2.1 min.", "Together these used 4.3 vCPU-hours."]}}